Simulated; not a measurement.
{"formula": "YAlWO6", "space_group": "P-31c", "property": "refractive index and optical absorption", "method": {"name": "r²SCAN by independent particles, moved to HSE06's gap, without excitons, local fields, phonons or spin–orbit coupling", "program": "dft", "known_error": "In our tests on 54 crystals with direct gaps over 1.2 eV, it missed the refractive index measured below the gap by 3% on average, while Abbe numbers were about a quarter too high, and absorption near the edge was often only half the measured."}, "notes": ["If p, d or f levels of W form a band edge, spin–orbit coupling mixes them, which can brighten a weak or forbidden transition, though not one that parity forbids.", "The onsets share the error of HSE06's gap. In our tests on 35 oxides of early transition metals to which it gave over 4 eV, HSE06's gap was always wider than the measured one, mostly an edge of absorption, by 1.0 eV on average.", "The remaining notes are on the crystal's structure and ground state.", "In a wide-gap oxide of Ti, V, Nb, Ta, Mo or W, the gap in r²SCAN is typically 0 to 15% below the measured edge of absorption, by our tests."], "caution": "Some of these results are doubtful; see the notes after them.", "structure": {"cell": {"a": 5.009, "c": 9.733}, "sites": [["Y", "2b", 0, 0, 0], ["Al", "2c", "1/3", "2/3", 0.25], ["W", "2d", "2/3", "1/3", 0.25], ["O", "12i", 0.0024, 0.3674, 0.1421]], "relaxed_in": "r²SCAN", "starting_structure": "a calculated one from the Alexandria database"}, "values": {"refractive_index_at_long_wavelengths": 2.05, "electronic_permittivity": 4.2, "refractive_index_at_589_nm": 2.1, "refractive_index_at_589_nm_by_polarisation": {"across c": 2.12, "along c": 2.07}, "birefringence_at_long_wavelengths": 0.048, "birefringence_at_589_nm": 0.049, "abbe_number": 27, "onset_of_direct_absorption_at_1_per_μm_eV": 4.81, "onset_above_band_gap_eV": 0.2, "onset_of_direct_absorption_at_10_per_μm_eV": 5.02, "direct_absorption_at_589_nm_per_μm": 0, "efficiency_of_an_ideal_solar_cell_0.5_μm_thick_by_direct_absorption_percent": 0.0}, "ground_state": {"method": "r²SCAN", "program": "dft", "energy_above_hull_meV_per_atom": 28, "magnetic_order": "none"}, "notes_on_the_results": {"notes": ["Every transition is moved up by 1.07 eV, which makes the least direct gap 4.67 eV, as in HSE06. The band gap in HSE06 is 4.61 eV, and without phonons nothing is absorbed between the two.", "The transition across r²SCAN's least direct gap, at Γ, is weak: its Kane energy 2|p|²/m is 0.12 eV, as a mean over polarisations (0.17 across c and 0.00 along c). That is summed over the 2 transitions within about 0.03 eV of the lowest. The first transition at that point whose mean Kane energy is 1 eV or more lies 0.43 eV higher.", "The polarisations' onsets lie close together: their spread, from where one reaches 1 per μm to where all do, is 0.06 eV.", "Up to 12 eV, the mean ε₂, smoothed, has peaks of 5.9 at 6.1 eV, 3.6 at 8.7 eV and 5.6 at 11.2 eV.", "Spin–orbit coupling, which is left out, narrows the least direct gap by 0.12 eV, and may move the onsets by as much."]}, "run_times": {"this_property": ["HSE06 single point with band energies (18 atoms, 32 k-points, bands at 1 k-point): 16 s on 16 vCPUs (AMD EPYC).", "r²SCAN single point with independent-particle optics, 2 runs (18 atoms, 108 k-points): 14 s (1 k-point for the optics, 50 empty bands) and 3.0 min (69 empty bands) on 4 vCPUs (AMD EPYC).", "Together these used 17 vCPU-minutes."]}}